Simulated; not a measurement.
{"formula": "K2ThSeS2", "space_group": "C2/m", "property": "point defect", "of": {"defect": "Nb on Th's site"}, "method": {"name": "DD-RSH-CAM supercell at one k-point, with the atoms held where r²SCAN+rVV10 left them after a search in PBEsol, and corrected for its size", "program": "VASP 6.6.1, with our DFT code for the band gap and the permittivities, and pydefect 0.10.1 for the correction", "known_error": "Seventeen donors' levels were 0.19 eV from measured ones on average, but the six deeper than 0.1 eV were 0.4 off and the worst 1.7."}, "notes": ["Charges from +2 to −3 were calculated, in a supercell of 48 atoms whose images lie 11.7 Å apart. There, at one mean-value k-point, away from Γ, VASP relaxed 23 defect structures with PBEsol, and then, with r²SCAN+rVV10, the best at each charge that the defect held. A relaxation stops, often at its first step in the second functional, once it is predicted to gain under 4 meV more in the first or 8 meV in the second, and that gain is counted. One that runs out of steps may have up to 50 meV left. The size correction (after Kumagai and Oba) uses a static permittivity of 7.9 to 12.6 by axis.", "Each charge's spin was chosen at a k-point that splits degenerate levels, and in PBEsol unless another came close there, so a higher one may be the true one. Only the nearest neighbours are listed, so longer bonds may be left out.", "The remaining notes are on the crystal's structure and ground state.", "The gap in r²SCAN+rVV10 is typically 20 to 30% too narrow, by our tests."], "caution": "Some of these results are doubtful; see the notes after them.", "values": {"host_band_gap_eV": 4.47, "stable_charges": [2, 1, 0, -1, -2], "transition_levels": [{"charges": "+2/+1", "above_valence_band_eV": 1.03, "below_conduction_band_eV": 3.44}, {"charges": "+1/0", "above_valence_band_eV": 2.14, "below_conduction_band_eV": 2.33}, {"charges": "0/-1", "above_valence_band_eV": 2.93, "below_conduction_band_eV": 1.55}, {"charges": "-1/-2", "above_valence_band_eV": 3.86, "below_conduction_band_eV": 0.61}]}, "structure": {"cell": {"a": 7.461, "b": 12.997, "c": 7.827, "beta": 109.2}, "sites": [["K", "2a", 0, 0, 0], ["K", "2d", 0, 0.5, 0.5], ["K", "4g", 0, 0.3378, 0], ["Th", "4h", 0, 0.1721, 0.5], ["Se", "4i", 0.2124, 0, 0.7196], ["S", "8j", 0.2424, 0.1845, 0.291]], "relaxed_in": "r²SCAN+rVV10", "starting_structure": "a calculated one, made by putting other elements into a structure from the Materials Project or the Crystallography Open Database and relaxing it with the learned potential PET-OMat"}, "ground_state": {"method": "r²SCAN+rVV10", "program": "our DFT code", "energy_above_hull_meV_per_atom": 6, "magnetic_order": "none"}, "notes_on_the_results": {"notes": ["VASP then ran DD-RSH-CAM on six of the defect's structures and on the perfect cell, with the atoms held. Those are the states that were stable in r²SCAN or might become so, with any other spin that lay lowest in PBEsol but that neither of the two could hold, and the hybrid hasn't tested any other charge. The valence-band top is the perfect cell's highest level, moved by r²SCAN's step from its k-point to the true top, and the gap of 4.5 eV is DD-RSH-CAM's by our DFT code. These values leave out spin–orbit coupling, which narrows the ground state's gap by 0.06 eV. DD-RSH-CAM's share of exact exchange falls from 100% at short range to 24% at long range, which is the inverse of the crystal's electronic permittivity, and is half way between at 0.4 Å. Where a band edge is made of f levels, DD-RSH-CAM's gap can be far too wide. In our tests of CeO₂ and ThO₂, whose f shells are empty, it is 5.0 and 7.3 eV, where HSE06 gives 3.6 and 6.1.", "As the Fermi level rises through the gap, the defect's charge goes from +2 to +1, then 0, then −1, then −2. (+2/+1) lies 1.03 eV above the valence-band top and 3.44 eV below the conduction-band bottom. (+1/0) lies 2.14 eV above the valence-band top and 2.33 eV below the conduction-band bottom. (0/−1) lies 2.93 eV above the valence-band top and 1.55 eV below the conduction-band bottom. (−1/−2) lies 3.86 eV above the valence-band top and 0.61 eV below the conduction-band bottom.", "Counting from the valence-band top, the study from r²SCAN+rVV10's energies, in HSE06's gap of 3.7 eV, has (+2/+1) at 0.37 eV; (+1/0) at 1.94 eV; (0/−1) at 2.57 eV; (−1/−2) at 3.28 eV. That puts (+2/+1) 3.29 eV, (+1/0) 1.73 eV, (0/−1) 1.09 eV and (−1/−2) 0.38 eV below HSE06's conduction-band bottom.", "At a charge of +1, it has 4 S at 2.44 to 2.53 Å and 2 Se at 2.74 Å, where Th had 4 S at 2.79 to 2.81 Å and 2 Se at 2.95 Å. At a charge of 0, with one unpaired electron and 93% of the atoms' spin on one Nb, it has 4 S at 2.52 to 2.58 Å and 2 Se at 2.77 Å, where Th had 4 S at 2.79 to 2.81 Å and 2 Se at 2.95 Å. At a charge of +2, with one unpaired electron and 89% of the atoms' spin on two Se, it has 4 S at 2.36 to 2.48 Å and 2 Se at 2.78 Å, where Th had 4 S at 2.79 to 2.81 Å and 2 Se at 2.95 Å, and lies 0.4 Å off the site. At a charge of −1, with two unpaired electrons and 95% of the atoms' spin on one Nb, it has 4 S at 2.58 to 2.71 Å and 2 Se at 2.86 Å, where Th had 4 S at 2.79 to 2.81 Å and 2 Se at 2.95 Å. At a charge of −2, with three unpaired electrons and 95% of the atoms' spin on one Nb, it has 4 S at 2.71 to 2.76 Å and 2 Se at 2.91 Å, where Th had 4 S at 2.79 to 2.81 Å and 2 Se at 2.95 Å.", "In DD-RSH-CAM some of the charge is in a band at a charge of −3, so that state is left out.", "Where Nb has a partly filled d or f shell, its levels are less sure, since its structures and spins come from semilocal functionals, and a hybrid too can misplace such a shell. Much of the conduction-band bottom lies on Th, whose 5f levels r²SCAN+rVV10 misplaces, so the defect's levels are less sure than usual.", "In the study in r²SCAN, the last hole at a charge of +2 is bound hardly more deeply, if at all, than one that traps itself in the perfect crystal, which gains 0.43 eV with its self-interaction avoided. So it may belong or pass to the host, and that charge may not be stable."]}, "run_times": {"this_property": ["Our DFT code, r²SCAN DFPT permittivity and Born charges with their ground state (12 atoms, 3×3×3 k-mesh, further k-points of its own for the field's response): 17 s on 16 vCPUs (Intel Xeon).", "Our DFT code, RPA@r²SCAN dielectric matrix at one q-point with its ground state (12 atoms, 3 k-points, 1,495 empty bands, 150 eV screening cutoff): 59 s on 16 vCPUs (Intel Xeon).", "Our DFT code, DD-RSH-CAM single point (12 atoms, 20 k-points): 2.0 min on 16 vCPUs (Intel Xeon).", "Our DFT code, DD-RSH-CAM's screened stand-in single point with band energies (12 atoms, 20 k-points, bands at 1 k-point): 3.1 min on 16 vCPUs (Intel Xeon).", "Our DFT code, r²SCAN single point, 2 runs (12 atoms): 9 s (3×3×3 k-mesh) and 28 s (108 k-points) on 4 vCPUs (Intel Xeon).", "Our DFT code, r²SCAN single point with band energies (12 atoms, 3×3×3 k-mesh, bands at 69 k-points): 14 s on 16 vCPUs (Intel Xeon).", "Our DFT code, r²SCAN single point with band energies, 2 runs (12 atoms): 16 s (3×3×3 k-mesh, bands at 10 k-points) and 23 s (4×4×4 k-mesh, bands at 4 k-points) on 4 vCPUs (Intel Xeon).", "Our DFT code, HSE06 single point with band energies (12 atoms, 20 k-points, bands at 1 k-point): 59 s on 16 vCPUs (Intel Xeon).", "Our DFT code, r²SCAN DFPT Γ-point phonons, permittivity and Born charges with their ground state (12 atoms, 3×3×3 k-mesh, further k-points of its own for the field's response): 19 s on 16 vCPUs (AMD EPYC).", "pydefect, finite-size charge corrections, 32 runs: 2 to 3 s each on 4 vCPUs, summing to 81 s.", "Its runs, timed or not, include those on the perfect crystal, and the semilocal search for the defect's structures."]}}